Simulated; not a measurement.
{"title": "Hydrogen abstraction by a radical, on α-cristobalite SiO₂(101) with 4.9 single silanols per nm²: first ZrCp(NMe₂)₃ binds at O–H and loses NMe₂ as HNMe₂; and in this step the radical OH takes a hydrogen from the grafted group's NMe₂", "sort": "hydrogen abstraction by a radical", "process": "Steps of this sort occur in a plasma's half-cycle of atomic layer deposition. These molecules and this surface are one of many combinations that were calculated for comparison, and need not be a working process.", "equation": "O–Zr(C₅H₅)(NMe₂)₂* + OH → O–Zr(C₅H₅)(NMe₂)(NMeCH₂)* + H₂O", "notation": "A star marks what is bound to the surface. The atoms before a grafted atom count the surface's hydrogens that its ligands have taken, and it may be bonded to more. Cp is cyclopentadienyl and NMe₂ is dimethylamido.", "surface": "α-cristobalite SiO₂(101) with 4.9 single silanols per nm², carrying the product of O–H* + ZrCp(NMe₂)₃ → O–Zr(C₅H₅)(NMe₂)₂* + HNMe₂. Its Zr atom is bonded to one O of the face's own", "molecules": ["ZrCp(NMe₂)₃, (cyclopentadienyl)tris(dimethylamido)zirconium", "OH, hydroxyl radical"], "series": [{"series": "on α-cristobalite SiO₂(101) with 4.9 single silanols per nm²: first M(C₅H₅)(NMe₂)₃ binds at O–H and loses NMe₂ as HNMe₂; and in this step the radical OH takes a hydrogen from the grafted group's NMe₂", "what_changes": "the central atom M", "here": "Zr"}, {"series": "on α-cristobalite SiO₂(101) with 4.9 single silanols per nm²: first a precursor of Zr binds at O–H and loses NMe₂ as HNMe₂; and in this step the radical OH takes a hydrogen from the grafted group's NMe₂", "what_changes": "the rest of the precursor", "here": "ZrCp(NMe₂)₃"}, {"series": "on α-cristobalite SiO₂(101) with 4.9 single silanols per nm²: first ZrCp(NMe₂)₃ binds at O–H and loses NMe₂ as HNMe₂; and in this step the radical R takes a hydrogen from the grafted group's NMe₂", "what_changes": "the radical R", "here": "OH"}], "method": {"slab": "The slab was cut from the bulk crystal, with two sheets of tetrahedra. Its lowest layers are held at the bulk's places, and their cut bonds are capped with H. Its top was annealed with the learned potential PET-MAD-S 1.6, and r²SCAN+rVV10 then chose among several forms. The cell has r²SCAN+rVV10's own lattice constants. For this record DFT relaxed all but the 40 held atoms of the slab's 140 (ZrSi₃₂C₉H₃₂N₂O₆₄), in a periodic cell of 12.86 by 12.86 Å at 99° (1.63 nm²) that is 27.5 Å high. Any DFT that went into making the slab beforehand, as for its lattice constants, was done in our DFT code, another plane-wave PAW code.", "dft": "Plane-wave PAW DFT in VASP 6.6.1, with a cutoff of 500 eV, the Γ point alone, Gaussian smearing of 0.01 eV and a dipole correction. Each gas is one molecule in a box, at the same cutoff. The PAW datasets are VASP's C_GW_new, H_GW, N_GW_new, O_GW_new, Si and Zr_sv_GW, whose projectors are applied in real space on slabs. Structures were converged on r²SCAN+rVV10's own forces, to 0.03 eV/Å unless a doubt says otherwise, by our optimiser, in which a learned potential only chooses the next point. Each energy is then a single point from a fresh start, with its total moment held at a whole number. Where a closed shell on a slab had orbitals that polarise easily, or a narrow gap, a start with opposed moments was tried too, and a triplet if that won, if the gap was narrow or, in r²SCAN+rVV10, if one atom had filled and empty levels close together. A molecule with a small gap was tried at other total moments. Other methods began from r²SCAN+rVV10's moments, and on a slab kept an open shell's total. The lowest state is given, and that search can miss a lower one. The values in HSE06-D3(BJ), rev-vdW-DF2 and RPBE are such single points on r²SCAN+rVV10's structures, and not those methods' own minima or saddles. RPBE has no dispersion term, so can put a state that dispersion binds, as it does a large adsorbed molecule, far too high. Short launches in RPBE start each run, seed its spins, and print the charges of r²SCAN+rVV10's orbitals, which they then hold still. Their energies and forces, of which VASP can warn, aren't used.", "search": "Paths were searched with the potential PET-MAD (PET-MAD-S 1.6, learned from r²SCAN without spin), with D3(BJ) added. From 6 choices of reacting atoms it relaxed 160 poses with the bonds half made, tried to climb from 32 of them to saddles, and drove the bonds from 20 other starts, and found 5 paths, repeats included. The choices were of these sorts: from a CH₃ bonded to one N; from a CH₃ bonded to one N and one Zr. 2 of the lowest paths were then tried in DFT. A path, or another reaction altogether, may exist.", "zero_point_terms": "They are harmonic, from the vibrations of 8 atoms at and around the reacting bonds, with all the others held. Each is for r²SCAN+rVV10's own states, and needn't suit a method whose value is between others. DFT's are from central differences of 0.03 Å, which soften the turning of an X–H, so that a free H₂'s or HF's reads up to about 200i cm⁻¹. "}, "known_errors": ["This sort of step hasn't been checked against measurements. Where 17 of our saddles' energies from the gas were set against experiments, mostly for small molecules on silicon and metals, r²SCAN+rVV10 was off by 0.38 eV on average (70% of their mean size), and too low in 16. On the same structures the error was 0.30 eV (55%) in rev-vdW-DF2, 0.28 eV (51%) in RPBE. These checks, and any counts of repeated searches, are from calculations in our DFT code, another code. On our DFT code's structures for 81 cases, VASP's barriers and energies differed from that code's by a mean 0.016 eV in r²SCAN+rVV10 (1.4% of their mean size), by 0.009 eV or less in HSE06-D3(BJ) and RPBE (under 1%), and by 0.031 eV in rev-vdW-DF2 (3%). In the 38 quickest of 64 cases that were repeated whole, r²SCAN+rVV10's values differed by a median 0.013 eV (1%). But three of those searches ended with another path or site, and had values up to fourfold, or 1.5 eV, apart.", "In 97 random steps of this kind, searched with one potential, a second search with twice the tries found a path more than 0.1 eV lower, or one with no barrier, in 16, where barriers averaged 0.9 eV. Three slower ones hadn't ended, and neither search can find a mechanism that wasn't among its routes.", "In our DFT code, a finer k-mesh moved barriers and reaction energies by under 0.01 eV on average (under 1%), and by 0.17 eV at most.", "Energies are electronic ones, extrapolated to no smearing, with no zero-point, thermal or entropy terms and no spin–orbit coupling. They hold for this slab and coverage, and the slab's size wasn't varied for this case."], "reacting_bonds": {"where_the_product's_search_began": "from a CH₃ bonded to one N and one Zr", "bonds_to_form": ["O141–H126"], "bonds_to_break": ["C123–H126"]}, "outcome": "No path for this step was found, so the barrier is unknown. One search ended thus: “It reacted in another way first.” The product is the lowest that a separate search with the potential found, relaxed by DFT.", "values": [{"quantity": "barrier", "definition": "No path was found.", "eV": null}, {"quantity": "reaction energy", "definition": "The energy of the products apart less that of the reactants apart. It's negative where the step releases energy.", "eV": {"r²SCAN+rVV10": -1.28, "HSE06-D3(BJ)": -1.24, "rev-vdW-DF2": -1.45, "RPBE": -1.37}, "agreement": "The slab's 3 methods with dispersion agree on the sign, and span 0.21 eV, or 16% of r²SCAN+rVV10's value. RPBE, without dispersion, has the same sign as r²SCAN+rVV10.", "zero_point_term_to_add_eV": {"r²SCAN+rVV10": -0.03}}], "notes": ["HSE06-D3(BJ)'s exact exchange is on VASP's coarser grid (PRECFOCK = Fast). "], "states": {"about": "All of these are r²SCAN+rVV10's, unless a key names another method. An atom's number is its place in the cell, and a bonded neighbour is any atom within about 1.3 times the sum of the covalent radii, which at a saddle can be a mere contact. Stiff vibrations are the harmonic ones above 1300 cm⁻¹, of the atoms around the reacting bonds alone. An atom's moment is that within its Voronoi cell. A slab's gap and edges are those of the whole thin slab at its k-points, surface states and underside included, so they aren't the material's own. Where a molecule has no bound empty level, its LUMO is a state of its box. The dipole is the whole cell's, and is positive where its positive end is on top. Bader's charges are from VASP's smooth valence density, in basins that critic2 found, and in tests lay up to 0.23 e from those of our DFT code (about 6% of Si's, and 10% of H's). Bader's charges are left out where their basins were doubtful, and on a slab with covalent bonds between like atoms, where their signs can mislead. Hirshfeld's are on another scale, and are usually several times smaller. ", "in_order": [{"state": "the surface before the step", "is": "a minimum", "lengths_Å": {"C123–H126": 1.1}, "stiff_vibrations_per_cm": [1431, 1450, 1511, 2948, 3009, 3025], "bonded_neighbours_Å": {"C123": "H126 1.10, H127 1.10, H128 1.10, N124 1.46, Zr112 2.77", "H126": "C123 1.10"}, "bader_charges_e": {"C123": 0.35, "H126": 0.05}, "hirshfeld_charges_e": {"C123": -0.08, "H126": 0.04}, "gap_eV": {"r²SCAN+rVV10": 4.05, "HSE06-D3(BJ)": 4.97}, "band_edges_from_the_vacuum_eV": {"r²SCAN+rVV10": {"highest_filled": -5.35, "lowest_empty": -1.3}, "HSE06-D3(BJ)": {"highest_filled": -5.95, "lowest_empty": -0.98}}, "dipole_e_Å": 0.49}, {"state": "the arriving gas", "is": "a molecule of HO", "stiff_vibrations_per_cm": [3693], "bonded_neighbours_Å": {"O141": "H142 0.97"}, "bader_charges_e": {"O141": -0.61}, "hirshfeld_charges_e": {"O141": -0.16}, "moments_muB": {"molecule": 1.0, "O141": 0.95}, "homo_lumo_gap_eV": {"r²SCAN+rVV10": 2.33, "HSE06-D3(BJ)": 4.09}}, {"state": "the surface after the step", "is": "a minimum", "stiff_vibrations_per_cm": [1482, 3098, 3213], "bonded_neighbours_Å": {"C123": "H127 1.09, H128 1.09, N124 1.36, Zr112 2.72"}, "hirshfeld_charges_e": {"C123": -0.07}, "moments_muB": {"cell": 1.0, "C123": 0.46, "Zr112": 0.17, "N124": 0.13}, "gap_eV": {"r²SCAN+rVV10": 1.43, "HSE06-D3(BJ)": 2.13}, "band_edges_from_the_vacuum_eV": {"r²SCAN+rVV10": {"highest_filled": -3.67, "lowest_empty": -2.24}, "HSE06-D3(BJ)": {"highest_filled": -4.02, "lowest_empty": -1.89}}, "dipole_e_Å": 0.46}, {"state": "the leaving gas", "is": "a molecule of H₂O", "lengths_Å": {"O141–H126": 0.96}, "stiff_vibrations_per_cm": [1629, 3779, 3882], "bonded_neighbours_Å": {"H126": "O141 0.96", "O141": "H142 0.96, H126 0.96"}, "bader_charges_e": {"H126": 0.61, "O141": -1.23}, "hirshfeld_charges_e": {"H126": 0.15, "O141": -0.31}, "homo_lumo_gap_eV": {"r²SCAN+rVV10": 7.2, "HSE06-D3(BJ)": 7.96}}]}, "structures": {"about": "Positions in Å of the reacting groups and the atoms that hold them, with the vacuum along +z. The slab is periodic in its plane, so two bonded atoms may be printed a cell apart. The minima and saddles are r²SCAN+rVV10's.", "the surface before the step": "Zr112 1.28 11.38 15.89; C123 -1.37 12.15 15.60; N124 -0.66 11.17 16.42; H126 -2.09 11.67 14.92; H127 -1.90 12.89 16.20; H128 -0.66 12.71 14.96", "the surface after the step": "Zr112 1.19 11.34 15.84; C123 -1.40 12.13 15.61; N124 -0.83 11.12 16.32; H127 -0.89 13.09 15.56; H128 -2.31 11.99 15.05"}, "run_times": ["search for the lowest product with the learned potential PET-MAD and D3(BJ), 2 runs (142 to 150 atoms): 716 to 1,082 s each on 16 vCPUs (AMD EPYC).", "first guesses at the step's saddles with the learned potential PET-MAD and D3(BJ) (150 atoms): 723 s on 16 vCPUs (AMD EPYC).", "relaxations with a learned potential, and not DFT (140 atoms): 39 s on one shared H100.", "checks of the proposed structures with the learned potential PET-MAD and D3(BJ) (150 atoms): 91 s on 8 vCPUs (Intel Xeon).", "r²SCAN+rVV10 relaxation in VASP, with the learned potential PET-MAD choosing the steps (112 atoms): 765 s on 16 vCPUs (AMD EPYC).", "r²SCAN+rVV10 single point in VASP, after a rough start in RPBE, 14 runs (112 to 142 atoms): 283 to 1,484 s each on 32 vCPUs (AMD EPYC, Intel Xeon).", "r²SCAN+rVV10 relaxation of a molecule in VASP, with the learned potential PET-MAD choosing the steps, 3 runs (2 to 38 atoms): 102 to 7,371 s each on 8 vCPUs (AMD EPYC, Intel Xeon).", "r²SCAN+rVV10 single point of a molecule in VASP, after a rough start in RPBE, 3 runs (2 to 38 atoms): 85 to 774 s each on 8 vCPUs (AMD EPYC).", "r²SCAN+rVV10 relaxation in VASP, with the learned potential PET-MAD choosing the steps, 11 runs (139 to 142 atoms): 585 to 8,653 s each on 32 vCPUs (AMD EPYC, Intel Xeon).", "r²SCAN+rVV10 search for saddles and their ends in VASP, with the learned potential PET-MAD choosing the steps, 2 runs (142 atoms): 43,019 to 54,680 s each on 32 vCPUs (AMD EPYC).", "rev-vdW-DF2 single point of a molecule in VASP, after a rough start in RPBE, 2 runs (2 to 3 atoms): 40 to 171 s each on 8 vCPUs (AMD EPYC).", "RPBE single point of a molecule in VASP, after a rough start in RPBE, 2 runs (2 to 3 atoms): 24 to 95 s each on 8 vCPUs (AMD EPYC).", "HSE06-D3(BJ) single point of a molecule in VASP, after a rough start in RPBE, 2 runs (2 to 3 atoms): 32 to 84 s each on 8 vCPUs (AMD EPYC).", "rev-vdW-DF2 single point in VASP, after a rough start in RPBE, 6 runs (139 to 142 atoms): 369 to 1,069 s each on 16 vCPUs (AMD EPYC, Intel Xeon).", "RPBE single point in VASP, after a rough start in RPBE, 6 runs (139 to 142 atoms): 333 to 516 s each on 16 vCPUs (AMD EPYC, Intel Xeon).", "HSE06-D3(BJ) single point in VASP, after a rough start in RPBE, 6 runs (139 to 142 atoms): 1,052 to 1,837 s each on 32 vCPUs (AMD EPYC, Intel Xeon).", "r²SCAN+rVV10 force constants by finite differences in VASP, 7 runs (139 to 142 atoms): 3,791 to 6,853 s each on 32 vCPUs (AMD EPYC, Intel Xeon).", "r²SCAN+rVV10 force constants by finite differences in VASP, 2 runs (2 to 3 atoms): 308 to 963 s each on 8 vCPUs (AMD EPYC, Intel Xeon).", "search for the step's paths with the learned potential PET-MAD and D3(BJ) (142 atoms): 4,728 s on 16 vCPUs (AMD EPYC)."]}